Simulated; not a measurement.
{"step": "cyclo[CH2CH2CH2CHCHCH]* → chd* + H*", "abbreviations": {"chd": "1,3-cyclohexadiene, C6H8"}, "face": "γ-TiAl(110)", "about": "Part of a network of reactions for the thermal atomic layer deposition of TiAl on itself. The slab was cut from the crystal at rev-vdW-DF2's lattice (a = 2.808, c = 4.064 Å), and is 8.4 Å thick, with its lowest 57% of atoms held and Al outermost. Its indices are those of the usual four-atom cell, whose a is √2 times that one. In rev-vdW-DF2 it had the lowest surface energy, by only 1 to 3%, of 8 endings of 5 low-index faces that aren't polar, each in its smallest cell, at chemical potentials midway between those of the film's equilibria with its two neighbouring solids. In rev-vdW-DF2's tests of this slab with Cl, CO and an adatom, a finer k-mesh than the energies' moved an energy of adsorption by up to 0.02 eV (1.3%), a wider cell (where the site was the same) by 0.02 eV (1.4%), and more held layers by 0.09 eV (6.0%), where the percentages are of those energies' mean size. The film is taken to be this form of the crystal, though it may grow in another, or be amorphous. The clean slab has no moment in rev-vdW-DF2, but r²SCAN+rVV10 has a magnetic state that is 5 meV an atom lower, which isn't used.", "method": "Plane-wave PAW DFT in our DFT code. rev-vdW-DF2 made the structures and vibrations, from starts that learned potentials proposed, and r²SCAN+rVV10, optB88-vdW and RPBE are single points on those structures. optB88-vdW is close kin to rev-vdW-DF2, so their agreement shows little, and RPBE has no dispersion, so it binds large fragments too weakly. A star marks what is adsorbed. Each fragment is alone in its cell on a clean face, where a film that grows is crowded and rough. Energies are electronic, with no zero-point energy unless they say so. The slab is Al48Ti36, with its lowest 48 atoms held, in a cell of 1.37 nm² by 27.5 Å, with a dipole correction. Its k-mesh is 2×2 shifted for structures and 3×3 for energies, which are extrapolated from a Gaussian smearing of 0.2 eV. Each energy had a search for lower electronic states. rev-vdW-DF2's also tested for a magnet, and the other methods have spin only where it found one. Wavenumbers are with the slab held still, so by the reduced mass the stretch of a bond to one of its atoms is too low, by up to about half where that atom is much the lighter. Reactants and products are each at their lowest found, and apart, from runs that aren't among those timed here. Atoms count as bonded within 1.22 times the sum of their covalent radii plus 0.1 Å, and hollows of different stacking aren't told apart.", "search": "The learned potential PET-MAD began 18 scans and 40 guesses with the bonds half made, and refined the lowest, which it also tried at 24 other places. Another learned potential climbed from 32 copies of the lowest tops. DFT tried 3 of the lowest paths, and a lower one may exist. Moves between sites and conformers are taken to be faster than the step. One calculator jumped between all these structures, which is the likely cause of any warning on its trajectory's energy.", "known_errors": ["Against 15 barriers of small molecules on Ru, Rh, Ir and NiAl, derived from measurements (three are those of functionals that match molecular beams, one of them RPBE), the mean absolute error was 0.41 eV (46% of the mean size) in rev-vdW-DF2, 0.50 (55%) in r²SCAN+rVV10, 0.35 (39%) in optB88-vdW and 0.16 (18%) in RPBE. On average rev-vdW-DF2 put the 7 from the gas 0.56 eV (77%) too low, the 5 splittings on the surface 0.29 eV (31%) too low and the 3 recombinations 0.28 eV (22%) too high. In rev-vdW-DF2, 29 differences between them of over 0.2 eV (0.87 on average) were 58% off, and 86% had the right sign. So rev-vdW-DF2 missed our pass mark (0.2 eV and 25%, with differences under 50% off and 85% right in sign). RPBE met it. Trends between faces are barely tested. No measured case had a halogen, a precursor or a large ligand, or was on Mo or a silicide.", "A random 162 steps were searched again on PET-MAD alone, about three times as hard and from another seed. In rev-vdW-DF2 its top was over 0.1 eV lower (about 14% of a typical barrier) in 24, and that much higher in 11. Only 10 of the lower ones were converged saddles that lead to the products, and those were at most 0.5 eV lower.", "As a test of the program alone, VASP made r²SCAN+rVV10 single points on the same structures for 1099 steps of smaller fragments without spin. Its barriers differed from our DFT code's by a mean 0.004 eV (0.6% of their mean size), and by at most 0.03."], "outcome": "The top is a saddle that was converged on DFT's forces, with a negative curvature along its mode. DFT relaxations from its two sides gave the structures before and after it. Those could stop at 0.05 eV/Å, so either may be a shelf and no true minimum.", "top_above_the_reactants_eV": {"rev-vdW-DF2": 1.03, "r²SCAN+rVV10": 1.06, "optB88-vdW": 1.09, "RPBE": 1.19, "range": "0.16 eV, 15% of their mean size (0.06 eV without RPBE)"}, "reaction_energy_eV": {"rev-vdW-DF2": 0.28, "r²SCAN+rVV10": 0.29, "optB88-vdW": 0.29, "RPBE": 0.32, "range": "0.04 eV, 14% of their mean size (0.01 eV without RPBE)", "signs": "agree"}, "rates": {"about": "By transition-state theory, at kT/h over the highest in free energy of the top and the two sides, with no tunnelling, diffusion or count of equivalent paths. Where two fragments meet, a constant is per site, and is to be multiplied by both coverages. The adsorbate's atoms vibrate harmonically on a rigid slab, with imaginary modes and those under 50 cm⁻¹ raised to that, which understates the entropy of what is loosely bound.", "°C": [200, 300, 400], "forward": {"rev-vdW-DF2_zero_point_change_to_the_top_eV": -0.2, "rev-vdW-DF2_prefactor_over_the_top_at_300_°C_per_s": "7.8e+12", "log10_rate_constant_per_s": {"rev-vdW-DF2": [4.0, 5.6, 6.8], "r²SCAN+rVV10": [3.7, 5.4, 6.6], "optB88-vdW": [3.4, 5.1, 6.3], "RPBE": [2.2, 4.2, 5.5], "range": [1.8, 1.4, 1.3], "range_without_RPBE": [0.6, 0.5, 0.5]}}, "backward": {"rev-vdW-DF2_zero_point_change_to_the_top_eV": -0.05, "rev-vdW-DF2_prefactor_over_the_top_at_300_°C_per_s": "4.4e+11", "log10_rate_constant_per_s": {"rev-vdW-DF2": [4.2, 5.5, 6.5], "r²SCAN+rVV10": [4.0, 5.4, 6.3], "optB88-vdW": [3.7, 5.1, 6.1], "RPBE": [2.8, 4.4, 5.5], "range": [1.4, 1.1, 1.0], "range_without_RPBE": [0.5, 0.4, 0.4]}}}, "in_rev-vdW-DF2": {"apart": {"cyclo[CH2CH2CH2CHCHCH]*": "C to 1 Al (×2)", "chd*": "no bond to the slab", "H*": "H to 1 Al and 2 Ti"}, "along_the_path": {"before": {"eV_against_the_top_on_the_structures_mesh": -1.03, "parting_C11–H12_Å": 1.11, "bonded": "C to 1 Al (×2)"}, "top": {"eV_against_the_top_on_the_structures_mesh": 0.0, "parting_C11–H12_Å": 1.58, "bonded": "C to 1 Al (×3); H to 1 Al"}, "after": {"eV_against_the_top_on_the_structures_mesh": -0.87, "parting_C11–H12_Å": 2.99, "bonded": "C to 1 Al (×2); H to 1 Al and 2 Ti"}}, "at_the_top": {"bonds_to_the_slab_Å": {"C3–Al(s)": [2.32], "C11–Al(s)": [2.48], "H12–Al(s)": [1.92], "C14–Al(s)": [2.19]}, "own_bonds_Å": {"C1–C3": 1.4, "C3–C5": 1.52, "C5–C8": 1.54, "C8–C11": 1.51, "C1–C14": 1.42, "C11–C14": 1.44}, "bader_charge_e": -1.09, "bader_charges_e": {"C1": -0.07, "C3": -0.34, "C5": 0.04, "C8": 0.04, "C11": -0.1, "C14": -0.37}, "work_function_eV": {"clean": 4.29, "with_it": 3.82}, "largest_move_of_a_slab_atom_Å": 0.32, "wavenumbers_cm-1": "1114i 70 83 92 156 174 209 227 322 492 517 530 667 723 743 776 813 881 910 951 956 971 1049 1073 1098 1119 1146 1189 1218 1261 1304 1322 1375 1389 1414 1421 1484 2857 2870 2910 2930 3023 3031 3062 3074", "structure_Å": "C1 0.00 0.00 2.51; H2 1.07 -0.22 2.60; C3 -0.91 -1.05 2.47; H4 -0.53 -2.05 2.73; C5 -2.38 -0.81 2.76; H6 -3.01 -1.34 2.02; H7 -2.62 -1.28 3.74; C8 -2.78 0.67 2.81; H9 -2.87 1.00 3.87; H10 -3.79 0.81 2.37; C11 -1.80 1.64 2.19; H12 -2.22 1.53 0.67; H13 -2.10 2.69 2.26; C14 -0.40 1.36 2.34; H15 0.31 2.16 2.57; Al(s) -0.58 -1.25 0.18; Al(s) -0.38 1.62 0.17"}}, "run_times": ["a search for a fragment's poses with the learned potential PET-MAD (99 atoms): 790 s on 16 vCPUs (Intel Xeon).", "a search for a step's saddles with the learned potential PET-MAD (99 atoms): 1,838 s on 16 vCPUs (Intel Xeon).", "rev-vdW-DF2 search for a saddle and its ends in our DFT code, with the learned potential PET-MAD choosing the steps, 2 runs (99 atoms): 553 to 705 s each on 16 vCPUs (AMD EPYC, Intel Xeon).", "rev-vdW-DF2 relaxation of a slab in our DFT code (84 atoms): 24 s on 16 vCPUs (AMD EPYC).", "rev-vdW-DF2 single point on a slab in our DFT code, with a search for lower electronic states, 3 runs (84 to 99 atoms): 22 to 853 s each on 16 vCPUs (AMD EPYC, Intel Xeon).", "r²SCAN+rVV10 single point on a slab in our DFT code, with a search for lower electronic states, 2 runs (84 to 99 atoms): 122 to 168 s each on 16 vCPUs (AMD EPYC).", "optB88-vdW single point on a slab in our DFT code, with a search for lower electronic states, 2 runs (84 to 99 atoms): 37 to 49 s each on 16 vCPUs (AMD EPYC).", "RPBE single point on a slab in our DFT code, with a search for lower electronic states, 2 runs (84 to 99 atoms): 27 to 44 s each on 16 vCPUs (AMD EPYC).", "searches for saddles and their ends with a learned potential, and not DFT (99 atoms): 21 s on one shared H100.", "rev-vdW-DF2 force constants of an adsorbate by finite differences in our DFT code, 3 runs (99 atoms): 515 to 1,177 s each on 16 vCPUs (AMD EPYC, Intel Xeon)."]}